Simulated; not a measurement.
{"formula": "Zr5Al3", "space_group": "I4/mcm", "property": "a calculation that gave no result", "of": {"calculation": "a search for hops in a learned potential", "settings": {"ion": "Zr", "by": "vacancy"}}, "method": {"name": "a search for hops in a learned potential, for the crystal as relaxed in r²SCAN", "program": "UPET 0.3.1, and the DFT code"}, "notes": ["The remaining notes are on the crystal's structure and ground state.", "r²SCAN can give a metal moments that are too large, or that the real one lacks, and can choose the wrong order."], "caution": "The crystal's structure or ground state is in some doubt; see the notes after the results.", "structure": {"cell": {"a": 11.117, "c": 5.369}, "sites": [["Zr", "4b", 0, 0.5, 0.25], ["Zr", "16k", 0.0783, 0.2193, 0], ["Al", "4a", 0, 0, 0.25], ["Al", "8h", 0.1636, 0.6636, 0]], "relaxed_in": "r²SCAN", "starting_structure": "a calculated one from the Materials Project"}, "ground_state": {"method": "r²SCAN", "program": "dft", "energy_above_hull_meV_per_atom": 23, "magnetic_order": "ferromagnetic", "kind_of_order_is_decided_in_this_method": false}, "notes_on_the_results": {"notes": ["No barrier is given for Zr by vacancies in all three directions, since the lowest path that was found between Zr's own sites needs a hop of 3.48 Å, while Al's lie 2.90 Å from them, so that a cycle of jumps through those, which isn't tried, may be lower. So DFT had no sound path to calculate. The search ran in the learned potential PET-OMat, in a supercell of 48 atoms that repeats every 11.1 Å, with the crystal's lattice held. The vacancy and its saddles were then relaxed again in a cell of 288 atoms (19.3 Å), whose energies are given. The vacancy is split, with one Zr between two empty sites, Zr1 and Zr1, that lie 2.68 Å apart (that Zr has 2 Al at 2.72 Å and 4 Zr at 3.26 Å). It is 0.08 eV higher at Zr1 and 0.99 eV higher at Zr2. Energies are counted from the vacancy's lowest form. The vacancy's lowest hops are one from the split form on Zr1/Zr1 to Zr1, of 1.34 Å along c, with its saddle at 0.08 eV; one from Zr2 to Zr2, of 3.20 Å in the ac plane, at 1.67 eV; one from Zr2 to Zr2, of 3.18 Å along ⟨110⟩, at 1.97 eV; one from Zr2 to Zr2, of 3.48 Å, at 2.25 eV; one from the split form on Zr1/Zr1 to Zr2, in which 2 atoms move, but not in step, by 3.51 and 1.34 Å, at 2.29 eV. Of 10 candidate hops, 7 were followed to a saddle. The search dropped 1 of the 10 beforehand, for lying over about 5 eV halfway or for sliding to another resting place. As the potential relaxes them, without DFT, the hops that it followed to a saddle cross the crystal in all three directions at 2.25 eV, which fails a check and may be far off. That figure doesn't count as a value. Every barrier, place, length and energy here, but the perfect crystal's, comes from structures that the learned potential relaxed and DFT didn't. For such a defect a potential can be much farther from DFT than for a simple ion in a salt. In the supercell the potential has 0.05 eV for the saddle that limits its own easiest path, and on the same structures, with no atom moved, a second potential, MACE-MPA-0, has −0.12 eV.", "The remaining notes are on the crystal's structure and ground state.", "Learned potentials relaxed some other structures of this formula and put them higher, and DFT didn't calculate them, so one may still be lower.", "The magnetic order is undecided, since the lowest states are too close to rank with confidence."]}, "run_times": {"this_calculation": ["The learned potential PET-OMat, relaxations and nudged elastic bands for a vacancy's hops, then single points of the smaller cell in MACE-MPA-0 (47 atoms, at least 7 paths, minima and saddles relaxed again with 287 atoms): 3.7 min on 16 vCPUs (AMD EPYC)."]}}